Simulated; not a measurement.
{"formula": "AgGeTe2", "space_group": "Pmn2_1", "property": "Bader charges", "method": {"name": "r²SCAN+rVV10, with Bader's analysis of the density", "program": "our DFT code", "known_error": "In our tests on over 100 crystals, our DFT code's and VASP's mean charges of an element differed by 0.01 e in the median, and by about 0.3 e at most, in perchlorates, where our DFT code's match a calculation with all the electrons."}, "notes": ["A Bader charge is not an oxidation state: in a salt it's usually smaller, and in an alloy it also counts how the atoms share the space.", "Our own script averages the atoms' charges, and gives any maximum of the density on a bond between two like atoms of a non-metal or metalloid to those atoms.", "Electrons between the atoms, as in an electride, count as an atom's unless the density has a maximum there.", "The values leave out spin–orbit coupling."], "values": {"mean_charges_e": {"Ag": 0.15, "Ge": 0.37, "Te": -0.26}, "mean_basin_volumes_Å3": {"Ag": 23.1, "Ge": 22.2, "Te": 35.7}}, "structure": {"cell": {"a": 5.231, "b": 6.639, "c": 6.719}, "sites": [["Ag", "2a", 0, 0.097, 0], ["Ge", "2a", 0, 0.404, 0.4279], ["Te", "2a", 0, 0.0115, 0.3987], ["Te", "2a", 0, 0.4845, 0.8356]], "relaxed_in": "r²SCAN+rVV10", "starting_structure": "a calculated one from the Alexandria database"}, "ground_state": {"method": "r²SCAN+rVV10", "program": "our DFT code", "energy_above_hull_meV_per_atom": 90, "magnetic_order": "none"}, "run_times": {"this_property": ["Our DFT code, r²SCAN+rVV10 single point with Bader charges (8 atoms, 420 k-points): 21 s on 16 vCPUs (AMD EPYC)."]}}